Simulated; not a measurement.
{"step": "SiH2I2* → SiHI2* + H*", "covered_by": "iPr-amd*, 2 in the cell, or 1.3 a nm²", "abbreviations": {"iPr-amd": "N,N'-diisopropylacetamidinate, C8H17N2"}, "face": "CoSi₂(111)", "about": "Part of a network of reactions for the thermal atomic layer deposition of CoSi2 on itself. The slab was cut from the crystal at rev-vdW-DF2's lattice (a = 5.349 Å), and is 10.7 Å thick, with its lowest 50% of atoms held and Si outermost. In rev-vdW-DF2 it had the lowest surface energy of 18 endings of 9 low-index faces that aren't polar, each in its smallest cell, at chemical potentials midway between those of the film's equilibria with its two neighbouring solids. In rev-vdW-DF2's tests of this slab with Cl, CO and an adatom, a finer k-mesh than the energies' moved an energy of adsorption by up to 0.02 eV (1.6%), a wider cell (where the site was the same) by 0.01 eV (1.2%), and more held layers by 0.09 eV (7.5%), where the percentages are of those energies' mean size.", "method": "Plane-wave PAW DFT in our DFT code. rev-vdW-DF2 made the structures and vibrations, from starts that learned potentials proposed, and r²SCAN+rVV10, optB88-vdW and RPBE are single points on those structures. optB88-vdW is close kin to rev-vdW-DF2, so their agreement shows little. RPBE has no dispersion, so it binds large fragments too weakly, to the slab and to each other. A star marks what is adsorbed. Energies are electronic, with no zero-point energy unless they say so. PET-MAD ran with D3 dispersion. The slab is Co48Si96, with its lowest 72 atoms held, in a cell of 1.49 nm² by 30 Å, with a dipole correction. Its k-mesh is 2×2 shifted for structures and 3×3 shifted for energies, which are extrapolated from a Gaussian smearing of 0.2 eV. Each energy had a search for lower electronic states. rev-vdW-DF2's also tested for a magnet, and the other methods have spin only where it found one. In a bond or a structure the slab's atoms are marked (s) and the layer's (l), and z is from the slab's highest atom under the layer alone. Atoms count as bonded within 1.22 times the sum of their covalent radii plus 0.1 Å, and hollows of different stacking aren't told apart. Wavenumbers are with the slab held still, so by the reduced mass the stretch of a bond to one of its atoms is too low, by up to about half where that atom is much the lighter. The layer is held still too, so the stretch of a heavy atom's bond to one of its light atoms can be several times too low. The layer's copies are spectators, and whatever the equation names is added to them. Every structure has that same count, which stay whole on the slab but are arranged anew, and its energy is taken against the layer alone, as its own search arranged it, which needn't be the lowest way. What is added can squeeze the spectators into the rest of a small cell, which can cost more than on a wide face at this coverage. Only a metal atom that is added, bare or in a complex, may bond to spectators, and not if one of its ligands is their like. Any other bond to one counts as another species, and so as another step. Whether such a layer would form, or last at a process's temperature, isn't tested here. Each reactant and product is at its lowest found, in a cell of its own with the whole layer. But SiH2I2* was sought by landing the free molecule, so a lower form may lie behind a barrier. A path may pass through such a form, and the values still count from the given one.", "the_layer_alone_in_rev-vdW-DF2": {"copies_by_their_bonds": {"N to 1 Co; N to 1 Si": 2}}, "search": "The learned potential PET-MAD began 18 scans and 40 guesses with the bonds half made, tried tops in 112 further arrangements of the spectators, and refined the lowest. DFT tried 3 of its lowest paths, and a lower one may exist. Moves between sites, of the spectators too, are taken to be faster than the step.", "known_errors": ["Against 15 barriers of small molecules on Ru, Rh, Ir and NiAl, derived from measurements (three are those of functionals that match molecular beams, one of them RPBE), the mean absolute error was 0.41 eV (46% of the mean size) in rev-vdW-DF2, 0.50 (55%) in r²SCAN+rVV10, 0.35 (39%) in optB88-vdW and 0.16 (18%) in RPBE. On average rev-vdW-DF2 put the 7 from the gas 0.56 eV (77%) too low, the 5 splittings on the surface 0.29 eV (31%) too low and the 3 recombinations 0.28 eV (22%) too high. In rev-vdW-DF2, 29 differences between them of over 0.2 eV (0.87 on average) were 58% off, and 86% had the right sign. So rev-vdW-DF2 missed our pass mark (0.2 eV and 25%, with differences under 50% off and 85% right in sign). RPBE met it. Trends between faces are barely tested. No measured case had a halogen, a precursor or a large ligand, or was on Mo or a silicide.", "That check is of clean faces. Among spectators only two values were checked, water's binding among O on Ru and CO's barrier to burning among O on Rh (with 0.44 of a layer, against the measured 0.5), and the mean absolute error was 0.18 eV (20% of the mean size) in rev-vdW-DF2, 0.33 (37%) in r²SCAN+rVV10, 0.18 (21%) in optB88-vdW and 0.27 (30%) in RPBE. These are too few for a pass.", "A lower arrangement may exist. A fragment that is no step's reactant has seldom had such a start.", "Of 161 random states and tops on covered faces, a search twice as long from another seed found one lower by over 0.1 eV for 29 (18%), by 1.12 eV at most, and only a higher one for 25. It found one for 1 of the 2 that had none.", "In 14 random cases with no spin in the narrower cells, VASP's r²SCAN+rVV10 gave the saddles' heights over their two ends within 0.008 eV of this program's on average (1.0% of their mean size), and 0.04 eV at worst."], "outcome": "The top is a saddle that was converged on DFT's forces, with a negative curvature along its mode. DFT relaxations from its two sides gave the structures before and after it. Those could stop at 0.05 eV/Å, so either may be a shelf and no true minimum.", "top_above_the_reactants_eV": {"covered": {"rev-vdW-DF2": 0.53, "r²SCAN+rVV10": 0.52, "optB88-vdW": 0.64, "RPBE": 1.47, "range": "0.95 eV, 120% of their mean size (0.12 eV without RPBE)"}, "clean": {"rev-vdW-DF2": 0.33, "r²SCAN+rVV10": 0.27, "optB88-vdW": 0.37, "RPBE": 0.25}}, "top_above_the_free_molecule_eV": {"covered": {"rev-vdW-DF2": -0.01, "r²SCAN+rVV10": -0.01, "optB88-vdW": -0.05, "RPBE": 1.86, "range": "1.91 eV, 396% of their mean size (0.04 eV without RPBE)", "signs": "differ, but only by RPBE's"}, "clean": {"rev-vdW-DF2": -0.2, "r²SCAN+rVV10": -0.27, "optB88-vdW": -0.26, "RPBE": 0.49}}, "top_above_the_products_eV": {"covered": {"rev-vdW-DF2": 1.45, "r²SCAN+rVV10": 1.59, "optB88-vdW": 1.46, "RPBE": 1.46, "range": "0.14 eV, 9% of their mean size (0.14 eV without RPBE)"}, "clean": {"rev-vdW-DF2": 1.51, "r²SCAN+rVV10": 1.68, "optB88-vdW": 1.37, "RPBE": 1.18}}, "reaction_energy_eV": {"covered": {"rev-vdW-DF2": -0.92, "r²SCAN+rVV10": -1.08, "optB88-vdW": -0.82, "RPBE": 0.02, "range": "1.10 eV, 155% of their mean size (0.26 eV without RPBE)", "signs": "too near zero to tell"}, "clean": {"rev-vdW-DF2": -1.18, "r²SCAN+rVV10": -1.42, "optB88-vdW": -1.0, "RPBE": -0.93}}, "rates": {"about": "By transition-state theory, at kT/h over the highest in free energy of the top and the two sides, with no tunnelling, diffusion or count of equivalent paths. Where two fragments meet, a constant is per site, and is to be multiplied by both coverages. The adsorbate's atoms vibrate harmonically on a rigid slab, with imaginary modes and those under 50 cm⁻¹ raised to that, which understates the entropy of what is loosely bound. They leave out the layer's own vibrations and the entropy of its arrangements.", "°C": [200, 300, 400], "forward": {"rev-vdW-DF2_zero_point_change_to_the_top_eV": -0.13, "rev-vdW-DF2_prefactor_over_the_top_at_300_°C_per_s": "4.7e+12", "log10_rate_constant_per_s": {"rev-vdW-DF2": [8.4, 9.2, 9.8], "r²SCAN+rVV10": [8.5, 9.3, 9.8], "optB88-vdW": [7.2, 8.2, 8.9], "RPBE": [-1.7, 0.9, 2.7], "range": [10.2, 8.4, 7.1], "range_without_RPBE": [1.3, 1.1, 0.9]}}, "backward": {"rev-vdW-DF2_zero_point_change_to_the_top_eV": -0.1, "rev-vdW-DF2_prefactor_over_the_top_at_300_°C_per_s": "2.6e+13", "log10_rate_constant_per_s": {"rev-vdW-DF2": [-1.0, 1.6, 3.4], "r²SCAN+rVV10": [-2.6, 0.3, 2.3], "optB88-vdW": [-1.2, 1.4, 3.3], "RPBE": [-1.1, 1.5, 3.3], "range": [1.6, 1.3, 1.1], "range_without_RPBE": [1.6, 1.3, 1.1]}}, "from_the_gas": {"about": "Of an ideal gas that is trapped at every collision, and then either leaves or takes this step, on 15 sites a nm². It assumes a free way to where the path begins, which may be a ready hole in the layer, so the real chance may be orders of magnitude lower.", "collisions_per_site_and_s_at_10_Pa": [4800.0, 4400.0, 4000.0], "log10_chance_per_collision_if_the_way_in_is_free": {"rev-vdW-DF2": [-3.1, -3.1, -3.1], "r²SCAN+rVV10": [-3.1, -3.1, -3.1], "optB88-vdW": [-2.6, -2.7, -2.8], "RPBE": [-23.0, -19.5, -17.1], "range": [20.4, 16.8, 14.3], "range_without_RPBE": [0.5, 0.4, 0.3]}}}, "in_rev-vdW-DF2": {"apart": {"SiH2I2*": "no bond to the slab", "H*": "H to 1 Co and 1 Si", "SiHI2*": "Si to 1 Co and 2 Si"}, "along_the_path": {"before": {"eV_against_the_top_on_the_structures_mesh": -0.4, "parting_Si2–H3_Å": 1.48, "bonded": "it lies clear of the slab"}, "top": {"eV_against_the_top_on_the_structures_mesh": 0.0, "parting_Si2–H3_Å": 1.69, "bonded": "no bond to the slab"}, "after": {"eV_against_the_top_on_the_structures_mesh": -0.13, "parting_Si2–H3_Å": 2.3, "bonded": "H to 1 Co and 1 Si"}}, "at_the_top": {"bonds_to_the_slab_Å": "none, and the nearest contact is 1.93 Å", "own_bonds_Å": {"I1–Si2": 2.64, "Si2–H3": 1.69, "Si2–H4": 1.54, "Si2–I5": 2.54}, "bader_charge_e": -0.46, "bader_charges_e": {"I1": -0.47, "Si2": 1.38, "H3": -0.34, "H4": -0.61, "I5": -0.43}, "work_function_eV": {"the_layer_alone": 3.42, "with_it": 4.01}, "wavenumbers_cm-1": "325i 26 33 40 45 54 75 161 279 342 533 561 720 1107 1856", "to_the_nearest_spectators_Å": ["Si2–H(l) 2.77", "Si2–H(l) 2.91"], "structure_Å": "I1 0.00 0.00 5.31; Si2 -0.68 0.34 2.78; H3 -0.92 -0.50 1.33; H4 0.43 1.25 2.21; I5 -2.62 1.98 2.93; H(l) 0.90 -1.89 2.38; H(l) -3.13 -1.07 3.47"}}, "notes": ["Some of the clean face's values are from a cell of another width.", "On the clean face, the saddle's mode hardly changes the reacting Si–H distance, so it's mainly another motion, such as a turn, a slide or an approach to the slab.", "In RPBE the reactant lies above the free molecule at this structure, so barriers and rates from that state mean little there."], "doubts": ["Some of these results are doubtful; see the notes after them."], "notes_on_the_results": {"doubts": ["In rev-vdW-DF2 2 of 6 starts of SiHI2* on the clean face didn't stay as they were. The lowest of those became SiHI* + I*, 0.36 eV below the given state, which may be short-lived.", "Past the top one product has yet to bond to the surface. DFT didn't follow the rest of the way, so the barrier may be too low."]}, "run_times": ["a search for a fragment's layers with the learned potential PET-MAD (279 atoms): 5,493 s on 16 vCPUs (AMD EPYC).", "anneals by molecular dynamics, and relaxations with a learned potential, and not DFT (198 atoms): 154 s on one shared H100.", "relaxations with a learned potential, and not DFT (198 atoms): 2 s on one shared H100.", "rev-vdW-DF2 relaxation of a slab in our DFT code, 4 runs (198 atoms): 214 to 551 s each on 16 vCPUs (AMD EPYC).", "rev-vdW-DF2 single point on a slab in our DFT code, with a search for lower electronic states, 3 runs (198 atoms): 85 to 1,160 s each on 16 vCPUs (AMD EPYC).", "a search for a fragment's poses with the learned potential PET-MAD (149 atoms): 952 s on 16 vCPUs (AMD EPYC).", "a search for a step's saddles with the learned potential PET-MAD, 2 runs (149 to 203 atoms): 3,096 to 4,480 s each on 16 vCPUs (AMD EPYC, Intel Xeon).", "a search for a fragment's poses among spectators with the learned potential PET-MAD (203 atoms): 1,094 s on 16 vCPUs (AMD EPYC).", "rev-vdW-DF2 search for a saddle and its ends in our DFT code, with the learned potential PET-MAD choosing the steps (203 atoms): 7,522 s on 16 vCPUs (Intel Xeon).", "r²SCAN+rVV10 single point on a slab in our DFT code, with a search for lower electronic states (198 atoms): 479 s on 16 vCPUs (Intel Xeon).", "optB88-vdW single point on a slab in our DFT code, with a search for lower electronic states (198 atoms): 148 s on 16 vCPUs (AMD EPYC).", "RPBE single point on a slab in our DFT code, with a search for lower electronic states (198 atoms): 284 s on 16 vCPUs (Intel Xeon).", "rev-vdW-DF2 single point on a slab in our DFT code, with a search for lower electronic states (203 atoms): 371 s on 32 vCPUs (AMD EPYC).", "r²SCAN+rVV10 single point on a slab in our DFT code, with a search for lower electronic states (203 atoms): 238 s on 32 vCPUs (AMD EPYC).", "optB88-vdW single point on a slab in our DFT code, with a search for lower electronic states (203 atoms): 66 s on 32 vCPUs (AMD EPYC).", "RPBE single point on a slab in our DFT code, with a search for lower electronic states (203 atoms): 61 s on 32 vCPUs (AMD EPYC).", "rev-vdW-DF2 force constants of an adsorbate by finite differences in our DFT code (203 atoms): 1,914 s on 16 vCPUs (Intel Xeon)."]}